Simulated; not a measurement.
{"formula": "ZrCuP", "space_group": "P4/nmm", "property": "orbital make-up of the electronic states", "method": {"name": "r²SCAN, with Löwdin's projections of the states", "program": "our DFT code", "known_error": "In our tests on 61 crystals, our DFT code and VASP agreed within 0.05 eV on a centre and 1 point on a share nine times in ten, but another choice of orbitals often changes a share by 10 to 60% of itself, and typically moves a centre by 0.1 eV, or by 0.3 for an early metal's d and 0.7 for a metal's p."}, "notes": ["Our DFT code projects the states on free atoms' orbitals, made orthogonal by Löwdin's method, and our own script averages over energy, so counts and shares are approximate.", "A shell's centre is the mean energy of the middle 80% of its filled states, over all its element's atoms, and its marks are the means around their 10% and 90% points. Its count includes its share of the bonds, so a formally empty shell has one too.", "Energies are from the Fermi level, and states are counted down to −12 eV, or −17 for Zr 4d and P 3p. A shell may have gaps between its marks, so its centre is a mean and needn't be a level. Weight in a distant band can pull a mark far out, and the centre too.", "Densities of states are of both spins, and are converged to about 5%, except beside narrow peaks and in dips. Those at the Fermi level are averaged over about 0.1 eV, so beside a steep edge they take in its tail.", "The rest of the states lies in shells that aren't named, such as most elements' outer s, or in no orbital, as between the atoms. Most metals' empty p shells aren't projected on, so their neighbours' counts and shares take in part of that weight."], "values": {"filled_shells": {"Zr 4d": {"electrons_per_atom": 3.3, "centre_eV": -3.05, "lower_mark_eV": -7.9, "upper_mark_eV": -0.7}, "Cu 3d": {"electrons_per_atom": 9.6, "centre_eV": -4.33, "lower_mark_eV": -5.8, "upper_mark_eV": -2.9}, "P 3p": {"electrons_per_atom": 3.9, "centre_eV": -5.17, "lower_mark_eV": -7.3, "upper_mark_eV": -2.4}}, "states_at_the_fermi_level_per_eV_per_atom": 0.2, "mean_states_per_eV_per_atom_in_ranges_from_the_fermi_level": {"−1.5 to 0 eV": 0.28, "−0.3 to 0 eV": 0.18, "0 to 0.3 eV": 0.29, "0 to 1.5 eV": 0.52}, "shares_at_the_fermi_level_percent": {"Zr 4d": 73, "P 3p": 7, "Cu 3d": 5, "the rest": 14}, "states_at_the_fermi_level_per_eV_per_atom_of_its_element": {"Zr 4d": 0.44, "Cu 3d": 0.032, "P 3p": 0.044}}, "structure": {"origin_choice": 2, "cell": {"a": 3.648, "c": 6.703}, "sites": [["Zr", "2c", 0.25, 0.25, 0.3581], ["Cu", "2a", 0.75, 0.25, 0], ["P", "2c", 0.25, 0.25, 0.763]], "relaxed_in": "r²SCAN", "starting_structure": "a calculated one from the Alexandria database"}, "ground_state": {"method": "r²SCAN", "program": "our DFT code", "energy_above_hull_meV_per_atom": 118, "magnetic_order": "none"}, "notes_on_the_results": {"notes": ["Within 1.5 eV of the Fermi level the density of states, per eV and atom and averaged over about 0.1 eV, is highest (0.67) at +1.35 eV. Within 1.5 eV of the Fermi level it is lowest (0.16) at −0.10 eV."]}, "run_times": {"this_property": ["Our DFT code, r²SCAN single point with density of states (6 atoms, 600 k-points, 3,240-point k-mesh for the density of states): 19 s on 4 vCPUs (AMD EPYC)."]}}